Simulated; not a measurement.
{"material": "amorphous Zn₅₈In₄₂ oxide", "nominal_atomic_percent": {"In": 19.0, "O": 54.75, "Zn": 26.24}, "how_its_cells_were_made": "The learned potential PET-MAD-S 1.6 cooled 6 melts of about 102 atoms (starting temperature 2800 to 3300 K) at 62 to 72 K/ps, with its pressure corrected to DFT's, to 45% of their starting temperature, and then to 300 K in a few ps. VASP, in r²SCAN+rVV10 without spin, then relaxed each glass's atoms and volume at 0 K. Springs kept the hot anions from pairing. So fast a quench leaves more disorder than a real glass has, and the composition may really crystallise or unmix.", "cell": "Number 4 of 6. One cell's values scatter about the glass's.", "atoms_in_the_cell": {"In": 20, "O": 57, "Zn": 27}, "structure": {"method": "A learned potential's quench, last relaxed in r²SCAN+rVV10 by our DFT code.", "cubic_cell_side_angstrom": 10.993, "positions_angstrom": {"In": [[5.42, 0.42, 8.92], [8.88, 0.23, 8.29], [0.1, 2.87, 7.71], [9.73, 5.39, 6.21], [9.51, 3.79, 2.39], [7.71, 1.6, 0.12], [4.03, 2.36, 1.11], [0.38, 2.51, 10.64], [6.57, 4.68, 0.65], [4.1, 8.19, 8.71], [6.52, 8.19, 3.65], [7.54, 9.04, 10.75], [5.1, 2.93, 5.88], [8.99, 7.24, 1.66], [2.06, 3.38, 4.6], [0.08, 10.62, 5.79], [10.59, 10.36, 0.32], [7.14, 8.28, 7.19], [4.45, 6.39, 5.59], [1.44, 7.91, 0.03]], "O": [[1.87, 1.9, 8.27], [5.8, 7.04, 8.37], [1.11, 0.29, 4.05], [0.76, 5.73, 6.33], [9.07, 4.43, 4.51], [7.32, 1.63, 9.0], [7.91, 9.67, 4.54], [0.55, 3.38, 2.89], [5.71, 9.92, 10.49], [3.85, 1.09, 10.3], [8.33, 8.04, 9.06], [7.02, 6.83, 0.37], [9.16, 1.84, 3.38], [5.92, 2.73, 0.39], [3.5, 7.49, 10.49], [0.43, 2.76, 5.68], [8.71, 10.75, 10.47], [3.63, 4.47, 5.6], [5.69, 6.03, 3.82], [7.12, 10.35, 7.47], [3.71, 9.64, 4.42], [7.34, 3.97, 2.46], [9.02, 7.31, 6.6], [3.29, 3.62, 2.78], [0.6, 6.95, 9.16], [6.95, 0.63, 1.9], [8.38, 6.99, 3.65], [3.4, 4.85, 8.78], [10.39, 9.8, 7.73], [4.33, 9.98, 7.84], [10.32, 8.23, 0.38], [6.28, 4.41, 6.79], [9.19, 3.67, 7.23], [1.41, 9.9, 10.18], [4.63, 1.99, 7.72], [3.8, 0.49, 2.0], [10.53, 1.27, 9.08], [3.05, 7.42, 6.93], [1.88, 10.53, 6.81], [10.19, 10.38, 2.35], [1.49, 5.89, 0.68], [3.41, 1.8, 5.1], [0.22, 8.6, 4.79], [7.75, 8.94, 1.83], [2.45, 3.35, 0.08], [9.34, 0.82, 6.2], [9.45, 2.6, 0.59], [0.9, 0.97, 0.93], [2.01, 9.06, 1.73], [5.83, 7.97, 5.64], [2.94, 6.73, 3.98], [4.62, 5.44, 0.99], [9.56, 5.4, 0.98], [5.07, 8.6, 2.17], [6.9, 4.64, 9.52], [6.58, 1.78, 4.97], [0.3, 4.15, 9.35]], "Zn": [[5.38, 10.45, 1.44], [7.39, 5.22, 4.03], [5.25, 5.08, 8.28], [3.13, 5.34, 10.65], [8.37, 10.6, 2.81], [3.42, 9.42, 6.22], [7.43, 0.21, 5.68], [1.83, 5.86, 7.98], [3.12, 0.36, 3.84], [7.47, 3.38, 8.08], [10.81, 5.6, 10.5], [1.08, 10.91, 8.57], [5.07, 7.36, 0.7], [7.47, 6.41, 9.44], [10.22, 8.0, 8.3], [2.59, 10.92, 0.44], [0.77, 9.53, 3.11], [2.99, 1.13, 6.88], [1.52, 7.17, 5.29], [4.12, 5.36, 2.91], [9.3, 8.25, 4.85], [3.3, 8.4, 3.02], [3.32, 2.77, 9.19], [7.13, 2.11, 3.18], [9.46, 2.53, 5.21], [0.03, 1.29, 2.76], [1.72, 4.33, 1.73]]}}, "density": {"method": "The volume that VASP's r²SCAN+rVV10 gave after the learned potential's quench.", "known_error": "It was 4% from the measured density (root mean square) in 45 oxide glasses and dense films.", "g_per_cm3": 6.22}, "thermal_conductivity": {"method": "Calculated by the harmonic theory of Allen and Feldman, in r²SCAN+rVV10 without spin, by our plane-wave PAW DFT code. That relaxed the cell's atoms again at its volume, to 0.003 eV/Å, and found its force constants by perturbation theory, at 500 eV and Γ. They were interpolated to 4×4×4 wavevectors, with the long-ranged forces of the Born charges. A mode's diffusivity sums its couplings to the others by the heat flux, and we gave that sum's delta function a Gaussian's standard deviation of 0.88 meV, which is four spacings of the lower half of the modes. The modes have Bose–Einstein statistics, and the structure is frozen at every temperature. Anharmonicity, the long free paths of sound waves, any electrons' heat and a film's interfaces are left out.", "known_error": "It usually reads low, and it failed its check on films. For about 55 bulk oxide glasses at room temperature, it gave a median 0.8 of the measured value, and 0.65 to 1.1 for eight in ten. About a quarter of those were measured as diffusivities, which we multiplied by our own heat capacities. For 19 oxide and nitride films the median was 0.8 too, but that range was 0.5 to 1.6, and it predicted the changes between one laboratory's films no better than assuming none. In–Zn and In–Ga–Zn oxides read 0.45 to 0.75, and no oxide of Hf or Zr could be checked. Other temperatures are nearly unchecked, and the cold values can be much lower still, as Si₃N₄'s was at 100 K.", "at_300_k_w_per_m_k": 0.803, "along_x_y_and_z_at_300_k_w_per_m_k": [0.762, 0.853, 0.795], "by_temperature_w_per_m_k": {"100 K": 0.477, "150 K": 0.613, "200 K": 0.703, "250 K": 0.763, "300 K": 0.803, "400 K": 0.852, "500 K": 0.877, "600 K": 0.892}}, "dielectric_response": {"method": "Perturbation theory in r²SCAN+rVV10 by our DFT code, on a shifted 2×2×2 mesh, with the ions' part from the harmonic modes at Γ. One soft mode can dominate that part in a cell.", "known_error": "These weren't themselves checked against measurements. In 356 oxide cells both constants were a median 2% above those of a method in VASP, whose static constant erred by about 25% against measured oxides. That one was 1.6 to 1.8 times too high for five of nine films with much La or Zr, and only 0.4 to 0.6 of the four highest measured constants, those of Nb₂O₅, SrTa₂O₆, LaLuO₃ and a bismuth borate.", "electronic_dielectric_constant": 4.58, "static_dielectric_constant": 15.7, "mean_born_charges_e": {"In": 3.18, "O": -2.12, "Zn": 2.12}}, "run_times": ["r²SCAN+rVV10 relaxation, perturbation theory with a field and Allen–Feldman sums in our DFT code (104 atoms): 1,086 s on 16 vCPUs (AMD EPYC)."]}